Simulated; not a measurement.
{"formula": "PON9", "space_group": "P2_1/c", "property": "refractive index and optical absorption", "method": {"name": "r²SCAN+rVV10 by independent particles, moved to HSE06's gap, without excitons, local fields, phonons or spin–orbit coupling", "program": "dft", "known_error": "In our tests on three crystals of molecules or rare-gas atoms the refractive index was 6 to 9% too high, partly because their relaxed cells are denser than the measured ones."}, "notes": ["Local fields, which are strong in a molecule or a molecular ion, would lower the index most along its bonds, and can halve the birefringence.", "The onsets rest on HSE06's gap, which is too narrow in such crystals, and leave out excitons, which lower a real edge and so take back much of that error, or reverse it. In our two tests, that gap lay 0.3 and 0.4 eV above the measured edge of absorption.", "Coordinates of k are in the reciprocal axes of the conventional cell.", "The remaining notes are on the crystal's structure and ground state.", "In a crystal of molecules, the gap in r²SCAN+rVV10 was typically 35 to 45% narrower than by G₀W₀ in our tests."], "values": {"refractive_index_at_long_wavelengths": 1.81, "electronic_permittivity": 3.27, "refractive_index_at_589_nm": 1.85, "refractive_index_at_589_nm_by_polarisation": {"at 8° from c": 1.66, "nearly perpendicular to the bc plane": 1.87, "along b": 2.0}, "birefringence_at_long_wavelengths": 0.317, "birefringence_at_589_nm": 0.346, "abbe_number": 29, "onset_of_direct_absorption_at_1_per_μm_eV": 5.48, "onset_above_band_gap_eV": 0.06, "onset_of_direct_absorption_at_10_per_μm_eV": 5.74, "direct_absorption_at_589_nm_per_μm": 0, "efficiency_of_an_ideal_solar_cell_0.5_μm_thick_by_direct_absorption_percent": 0.0}, "structure": {"cell": {"a": 6.969, "b": 12.02, "c": 7.641, "beta": 111.58}, "sites": [["P", "4e", 0.156, 0.111, 0.1752], ["O", "4e", 0.0862, 0.1107, 0.9694], ["N", "4e", 0.0306, 0.6117, 0.235], ["N", "4e", 0.2125, 0.6116, 0.3408], ["N", "4e", 0.2223, 0.6451, 0.9312], ["N", "4e", 0.2564, 0.5695, 0.8611], ["N", "4e", 0.272, 0.1022, 0.6627], ["N", "4e", 0.2821, 0.1907, 0.7128], ["N", "4e", 0.3151, 0.0097, 0.2929], ["N", "4e", 0.3126, 0.216, 0.2841], ["N", "4e", 0.3835, 0.6123, 0.4232]], "relaxed_in": "r²SCAN+rVV10", "starting_structure": "a measured one from the Crystallography Open Database"}, "ground_state": {"method": "r²SCAN+rVV10", "program": "dft", "energy_above_hull_meV_per_atom": 627, "magnetic_order": "none"}, "notes_on_the_results": {"notes": ["Every transition is moved up by 1.05 eV, which makes the least direct gap 5.43 eV, as in HSE06. That is also its band gap, to within 0.02 eV.", "The transition across r²SCAN+rVV10's least direct gap, at a point near k = (0.01, 0, 0.14), is weak: its Kane energy 2|p|²/m is 0.01 eV, as a mean over polarisations. The first transition at that point whose mean Kane energy is 1 eV or more lies 0.86 eV higher.", "Some polarisation reaches 1 per μm at 5.47 eV, and at 5.55 eV all of them do, a spread of 0.09 eV. The first polarisation lies along b and the last nearly perpendicular to the bc plane, 90° apart.", "Up to 12 eV, the mean ε₂, smoothed by 0.1 eV, has peaks of 7.9 at 7.2 eV and 2.2 at 11.2 eV."]}, "run_times": {"this_property": ["HSE06 single point with band energies (44 atoms, 12 k-points, bands at 9 k-points): 57 s on 16 vCPUs (Intel Xeon).", "r²SCAN+rVV10 single point with independent-particle optics (44 atoms, 32 k-points, 241 bands, k·p interpolation between the k-points): 83 s on 16 vCPUs (Intel Xeon).", "r²SCAN+rVV10 single point with independent-particle optics (44 atoms, 32 k-points, 1 k-point for the optics, 75 empty bands): 29 s on 16 vCPUs (Intel Xeon).", "Together these used 45 vCPU-minutes."]}}